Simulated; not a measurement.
{"formula": "TiRh", "space_group": "P4/mmm", "property": "relaxed structure and ground state", "method": {"name": "vdW-DF-cx", "program": "VASP 6.6.1", "in_general": "The crystal is relaxed with density functional theory in VASP, a plane-wave PAW code, using vdW-DF-cx, a nonlocal van der Waals functional, with spin. DFT starts from a learned potential's guess (PET-MAD or PET-OMat) where that lies near the starting structure, and from the starting structure too where the guess goes far. A few collinear magnetic orders are tried wherever a moment survives, and the relaxation keeps the starting symmetry unless such an order lowers it. All this is at 0 K, for perfectly ordered crystals, without zero-point energy, spin–orbit coupling or a Hubbard U. VASP gives the energies, forces and stresses, and our own optimiser moves the atoms and the cell, with the stress corrected for the finite cutoff."}, "structure": {"cell": {"a": 2.927, "c": 3.382}, "sites": [["Ti", "1a", 0, 0, 0], ["Rh", "1d", 0.5, 0.5, 0.5]], "relaxed_in": "vdW-DF-cx", "starting_structure": "a calculated one from the Materials Project", "before_relaxation": {"space_group": "P4/mmm", "cell": {"a": 2.941, "c": 3.411}, "sites": [["Ti", "1a", 0, 0, 0], ["Rh", "1d", 0.5, 0.5, 0.5]]}}, "values": {"volume_Å3_per_atom": 14.49, "density_g_per_cm3": 8.64, "formation_energy_eV_per_atom": -0.743, "band_gap_eV": 0.0, "magnetic_order": "none"}, "notes_on_the_results": {"notes": ["Relaxed TiRh: space group P4/mmm, 2 atoms in the primitive cell, 14.49 Å³ per atom, 8.64 g/cm³", "Neighbours: Ti has 8 Rh at 2.67 Å and 6 Ti (4 at 2.93 and 2 at 3.38 Å). Rh has 8 Ti at 2.67 Å and 4 Rh at 2.93 Å [cuboctahedron].", "Formation energy: −0.743 eV per atom, from ω-Ti (space group P6/mmm; vdW-DF-cx puts this form 14 meV per atom lower than hcp Ti) and fcc Rh (space group Fm-3m).", "Magnetism: no moments. No lower state came from starting with parallel or opposed spins.", "Band gap (vdW-DF-cx): none, so it is a metal. The density of states at the Fermi level, averaged over about 0.1 eV, is 1.30 per eV per atom."]}, "run_times": {"this_calculation": ["VASP, vdW-DF-cx single point, 10 runs (light settings): from 14 s (2 atoms, 1,458 k-points) to 81 s (4 atoms, 648 k-points, spin-polarised) on 16 vCPUs, summing to 6.4 min.", "The learned potential PET-OMat, finite-difference Hessian to precondition DFT's relaxation, 2 runs (2 atoms): 8 to 9 s each on 4 vCPUs (AMD EPYC).", "VASP, vdW-DF-cx relaxation, 2 runs (2 atoms): 88 s (1,536 k-points, 3 steps) and 1.9 min (3,564 k-points, 4 steps) on 16 vCPUs (Intel Xeon).", "VASP, vdW-DF-cx single point with band energies (2 atoms, 1,452 k-points, bands at 342 k-points): 30 s on 16 vCPUs (AMD EPYC).", "Together these used 2.8 vCPU-hours."]}}